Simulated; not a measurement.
{"formula": "LiTl2Cl3", "space_group": "Pnma", "property": "electric field gradients and quadrupole couplings", "method": {"name": "r²SCAN+rVV10", "program": "dft", "known_error": "In our tests on 74 crystals, 83 quadrupole couplings of various elements lay typically 10% from the measured ones, and within 25% four times in five, though small ones can be far off."}, "notes": ["The gradients are for atoms at rest. Vzz is the tensor's principal value of largest size. A coupling is the size of eQVzz/h, for the isotope's tabulated quadrupole moment Q (Stone, IAEA, INDC(NDS)-0833, 2021). A site's number counts its element's sites in the structure's order.", "Spin–orbit coupling is left out, which can move the gradients at and beside Tl. In our tests it moved some heavy elements' by next to nothing, and Bi's in Bi₂Se₃ by over half.", "We haven't compared a gradient at Tl1 and Tl2 with measurement, so the known error doesn't cover it.", "The remaining notes are on the crystal's structure and ground state.", "Without spin–orbit coupling, the gap in r²SCAN+rVV10 of a halide of Tl or Pb is typically about 10% too narrow.", "With spin–orbit coupling a gap in r²SCAN+rVV10 is usually too narrow, so it needn't be nearer the real one than the gap without."], "values": {"sites": {"Li": {"Vzz_1e21_V_per_m2": 0.037, "asymmetry": 0.78, "isotope": "7Li", "quadrupole_coupling_size_MHz": 0.036, "highest_NQR_line_MHz": 0.02}, "Tl1": {"Vzz_1e21_V_per_m2": 4.63, "asymmetry": 0.72}, "Tl2": {"Vzz_1e21_V_per_m2": -5.91, "asymmetry": 0.26}, "Cl1": {"Vzz_1e21_V_per_m2": 0.46, "asymmetry": 0.06, "Vzz_axis": "at 89° to its shortest bond (to Li)", "isotope": "35Cl", "quadrupole_coupling_size_MHz": 0.901, "highest_NQR_line_MHz": 0.451}, "Cl2": {"Vzz_1e21_V_per_m2": 1.27, "asymmetry": 0.36, "Vzz_axis": "at 71° to its shortest bond (to Li)", "isotope": "35Cl", "quadrupole_coupling_size_MHz": 2.5, "highest_NQR_line_MHz": 1.28}, "Cl3": {"Vzz_1e21_V_per_m2": 2.32, "asymmetry": 0.09, "Vzz_axis": "along b", "isotope": "35Cl", "quadrupole_coupling_size_MHz": 4.57, "highest_NQR_line_MHz": 2.29}}}, "structure": {"cell": {"a": 8.769, "b": 4.249, "c": 17.257}, "sites": [["Li", "4c", 0.1369, 0.25, 0.132], ["Tl", "4c", 0.0581, 0.25, 0.7074], ["Tl", "4c", 0.244, 0.25, 0.4538], ["Cl", "4c", 0.2024, 0.25, 0.2645], ["Cl", "4c", 0.3736, 0.25, 0.0675], ["Cl", "4c", 0.4786, 0.25, 0.6032]], "relaxed_in": "r²SCAN+rVV10", "starting_structure": "a calculated one from the Alexandria database"}, "ground_state": {"method": "r²SCAN+rVV10", "program": "dft", "energy_above_hull_meV_per_atom": 24, "magnetic_order": "none"}, "notes_on_the_results": {"notes": ["By Löwdin's projections, Cl1's p orbital along the axis of Vzz holds 1.81 electrons, and the two across it 1.85 each on average; Cl2's p orbital along the axis of Vzz holds 1.81 electrons, and the two across it 1.85 each on average; Cl3's p orbital along the axis of Vzz holds 1.88 electrons, and the two across it 1.87 each on average. These counts move charge from anions to cations, so they compare only between sites with like neighbours, and to about 0.03 electron. In our tests an imbalance of under 0.2 electron followed the gradient poorly."]}, "run_times": {"this_property": ["r²SCAN+rVV10 single point with electric field gradients (24 atoms, 72 k-points): 13 s on 16 vCPUs (Intel Xeon).", "r²SCAN+rVV10 single point (24 atoms, 72 k-points): 16 s on 16 vCPUs (Intel Xeon).", "Together these used 7.7 vCPU-minutes."]}}